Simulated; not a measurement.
{"material": "P6₃/mmc Tm(0001) on Pm-3n W(111)", "family": "joints between two conductors", "design": {"substrate": "W Pm-3n", "film": "Tm", "fit": 1}, "method": "One abrupt interface between two stoichiometric slabs in vacuum, at 0 K, with the film strained to the substrate. Indices are on the axes of each space group's standard setting. Each crystal was relaxed beforehand in r²SCAN+rVV10 in VASP. The learned potential PET-MAD ranked its faces and endings, and with D3 chose the arrangement, and but for magnetic metals and some other magnets set the film's thinning and inner displacements and each slab's far face, which DFT holds as they are. r²SCAN+rVV10 in our DFT code (PAW, 480 eV, dipole correction) relaxed up to 6 Å on each side of the interface, and the same atoms of each slab alone, for up to three pairs of endings. The values are those of the pair with the highest work of separation less the cost of its two cuts, which is the potential's less what the bare slabs gain in DFT.", "check_against_measurements": {"summary": "The works were compared with published values for 30 pairs. The 6 pairs of solid elements, whose values rest on estimated surface energies, were 0.27 J/m² off (root mean square), but the 24 of a metal on a carbide, nitride or boride, mostly measured as liquid drops and then raised by 28% (the median by which the solid metals' calculated surface energies exceed their liquids' measured surface tensions), were 1.3 J/m² too high on average, and their differences hardly beat predicting none (1.15 against 1.26 J/m²). The work functions of 41 faces, nearly all of elements, were 0.31 eV off, and 0.11 eV too low on average. Works between other compounds, and the distance, are unchecked. About a fifth of the library was added after this comparison: most of its magnets, ordered alloys and semimetals, every crystal of over 24 atoms, and those with Pr, Nd or a noble gas.", "properties": {"work of separation": {"bar": "missed, with an error in a change of 1.18 J/m², against a bar of 0.45 and 1.44 for predicting no change", "least_change_taken_as_resolved": "1.45 J/m²"}, "contact potential": {"bar": "missed, with an error in a change of 0.41 eV, against a bar of 0.30 and 0.82 for predicting no change", "least_change_taken_as_resolved": "0.45 eV"}}}, "known_limit": "Where our DFT code holds a lanthanide's 4f shell in the core, it uses pslibrary's PAW files with an added f projector. That projector was set by agreement with VASP, so a repeat in VASP isn't wholly independent.", "warnings": ["The 4f electrons of Tm are held in the core, as for a trivalent atom, by pslibrary's PAW files with an added f projector that was set by agreement with VASP.", "Nothing tests how far the two crystals would react in time, or whether this interface could be grown. Other faces, endings or oxygen contents can give very different values."], "substrate": {"formula": "W", "space_group": "Pm-3n", "lattice_lengths_A": [5.037, 5.037, 5.037], "face": "(111)", "cells_in_the_ending": 1, "outer_planes_before_relaxing": "W₃, W at 0.7 Å, W₃ at 1.5 Å, W at 2.2 Å", "bare_work_function_eV": 4.49}, "film": {"formula": "Tm", "space_group": "P6_3/mmc", "lattice_lengths_A": [3.548, 3.548, 5.491], "face": "(0001)", "cells_in_the_ending": 1, "outer_planes_before_relaxing": "Tm, Tm at 2.7 Å", "note": "The lattice lengths are the unstrained crystal's, and the bare levels the strained film's.", "bare_work_function_eV": 3.41}, "fit": "4 cells of Tm(0001) on 1 of W(111), with [1-210] along [10-1], in 43.9 Å² and 52 atoms; the film is strained by +0.4% and +0.4% in the plane and −0.3% along its normal", "values": {"work_of_separation_J_per_m2": 4.31, "shortest_distance_across_A": 2.92, "contact_potential_eV": -1.09}, "standard_errors": {"work_of_separation_J_per_m2": 0.04, "contact_potential_eV": 0.07, "shortest_distance_across_A": 0.08}, "definitions": {"work_of_separation_J_per_m2": "The energy to part the interface into two relaxed slabs, with the film still strained.", "shortest_distance_across_A": "The shortest distance between an atom of the substrate and one of the film.", "contact_potential_eV": "The film's work function less the substrate's, on the bare faces that join.", "standard_errors": "Rough allowances for tied endings, a field in a slab, charge in r²SCAN's bands or a semimetal's gap on the k-mesh. They aren't statistical, and leave out the method's own error."}, "search": ["the learned potential PET-MAD, with D3's dispersion, relaxed 32 placings of 2 pairs of endings, and has a work of separation of 4.27 J/m² for this one", "W ends, before relaxing and in one cell of its face, in W₃, W at 0.7 Å, W₃ at 1.5 Å, W at 2.2 Å", "Tm ends, before relaxing and in one cell of its face, in Tm, Tm at 2.7 Å", "the potential has no spin, and was given Y in place of Tm"], "other_endings": ["in the same DFT with W ending in W, W₃ at 0.7 Å, W at 1.5 Å, W₃ at 2.2 Å, which ranks 0.07 J/m² behind: contact potential −0.96 eV and work of separation 4.23 J/m², with a bare work function of 4.36 eV for W and Tm–W nearest across (its joined cell's furthest atom, of Tm, moved 0.43 Å)", "another pair of endings ties with the first, in this ranking or in the potential's alone, so its values could have come first"], "bonding": "shortest distance across 2.92 Å (Tm–W, the film's atom first); contacts within 1.17 times their covalent radii and 0.7 Å of both atoms' shortest: Tm–W 41.0 per nm² at 2.92–3.55 Å", "structure": {"cell_A": [[7.123, 0.0, 0.0], [-3.562, 6.169, 0.0], [0.0, 0.0, 38.4]], "symbols": "W W W W W W W W W W W W W W W W W W W W W W W W W W W W W W W W Tm Tm Tm Tm Tm Tm Tm Tm Tm Tm Tm Tm Tm Tm Tm Tm Tm Tm Tm Tm", "substrate_atoms": 32, "positions_from_the_learned_potential_A": [[0.0, 4.12, 7.09], [2.88, 4.62, 7.67], [1.69, 0.17, 7.67], [6.13, 1.37, 7.67], [3.57, 2.06, 8.25], [0.92, 5.61, 8.95], [-1.75, 4.15, 8.96], [0.84, 2.57, 8.95], [0.0, 0.0, 9.78], [2.7, 0.52, 10.46], [5.32, 2.08, 10.46], [2.66, 3.57, 10.46], [0.0, 4.11, 11.18], [0.89, 1.54, 11.89], [5.35, 0.0, 11.89], [4.45, 4.63, 11.89], [3.56, 2.06, 12.63], [-0.89, 2.57, 13.37], [1.78, 4.12, 13.37], [-0.89, 5.65, 13.37], [0.0, 0.0, 14.08], [4.42, 3.58, 14.81], [1.81, 2.04, 14.81], [4.45, 0.55, 14.81], [-0.0, 4.11, 15.46], [2.69, 4.68, 16.28], [-1.84, 6.16, 16.29], [-0.85, 1.49, 16.29], [3.56, 2.06, 17.09], [0.66, 5.64, 17.57], [-1.66, 3.92, 17.57], [0.99, 2.78, 17.57], [3.58, 4.13, 31.31], [0.0, 0.02, 28.53], [3.56, 4.14, 25.64], [-0.0, 0.02, 22.66], [3.21, 4.11, 19.52], [1.79, 1.05, 31.31], [1.79, 3.11, 28.53], [1.78, 1.05, 25.64], [1.79, 3.03, 22.81], [1.96, 0.74, 19.52], [0.01, 4.13, 31.31], [3.57, 0.02, 28.53], [0.0, 4.14, 25.64], [3.62, 0.07, 22.81], [-0.01, 4.12, 20.19], [5.36, 1.05, 31.31], [-1.78, 3.11, 28.53], [5.34, 1.05, 25.64], [5.28, 3.13, 22.82], [5.5, 1.34, 19.52]], "relaxed_positions_A": [[0.0, 4.12, 7.09], [2.88, 4.62, 7.67], [1.69, 0.17, 7.67], [6.13, 1.37, 7.67], [3.57, 2.06, 8.25], [0.92, 5.61, 8.95], [-1.75, 4.15, 8.96], [0.84, 2.57, 8.95], [0.0, 0.0, 9.78], [2.7, 0.52, 10.46], [5.32, 2.08, 10.46], [2.66, 3.57, 10.46], [0.0, 4.11, 11.18], [0.89, 1.54, 11.89], [5.35, 0.0, 11.89], [4.45, 4.63, 11.89], [3.56, 2.06, 12.62], [-0.89, 2.57, 13.36], [1.79, 4.11, 13.36], [-0.89, 5.66, 13.36], [0.0, -0.0, 14.09], [4.42, 3.59, 14.82], [1.81, 2.04, 14.82], [4.46, 0.55, 14.82], [0.0, 4.11, 15.46], [2.67, 4.7, 16.28], [-1.84, 6.13, 16.27], [-0.83, 1.51, 16.28], [3.56, 2.06, 17.04], [0.62, 5.65, 17.59], [-1.64, 3.88, 17.6], [1.02, 2.81, 17.6], [3.58, 4.11, 30.91], [0.01, 0.01, 28.13], [3.57, 4.12, 25.24], [0.0, 0.01, 22.47], [3.23, 4.11, 19.44], [1.8, 1.03, 30.91], [1.79, 3.09, 28.13], [1.79, 1.03, 25.24], [1.8, 3.02, 22.56], [1.95, 0.75, 19.44], [0.02, 4.11, 30.91], [3.57, 0.01, 28.13], [0.01, 4.12, 25.24], [3.62, 0.07, 22.56], [-0.0, 4.12, 20.11], [5.36, 1.03, 30.91], [-1.77, 3.09, 28.13], [5.35, 1.03, 25.24], [5.26, 3.12, 22.56], [5.5, 1.32, 19.44]], "largest_force_eV_per_A": 0.033}, "run_times": ["structure search with the learned potential PET-MAD and D3 (52 atoms): 95 s on 16 vCPUs (AMD EPYC).", "r²SCAN+rVV10 relaxation of a slab in our DFT code, 5 runs (20 to 52 atoms): 82 to 1,006 s each on 16 vCPUs (AMD EPYC, Intel Xeon).", "r²SCAN+rVV10 single point of a slab in our DFT code, 5 runs (20 to 52 atoms): 29 to 543 s each on 16 vCPUs (AMD EPYC, Intel Xeon)."]}